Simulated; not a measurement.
{"formula": "NiGaGe", "space_group": "F-43m", "property": "surface energy and work function", "of": {"face": "(1 0 0)", "termination": "half a plane of Ni, with GaGe at 1.41 Å beneath it as cut"}, "method": {"name": "r²SCAN on a slab", "program": "dft", "known_error": "In our r²SCAN tests, work functions were 0.2 eV too low on average and up to 0.7 (37 faces of 16 crystals), and five elements' mean surface energies within 21% of measurement; compounds' are untested."}, "notes": ["The slab has no spin, so any moment that Ni would take up at the face is left out.", "The surface stress is rough: in our test on one face of a metal, it went from 0.8 to 1.9 N/m with the mesh and the thickness.", "The cut leaves half of one plane on each side, and a face that ends in a whole plane can have very different values.", "The cut breaks 12.6 Ga–Ge (2.81 Å), 12.6 Ni–Ga (2.44 Å) and 12.6 Ni–Ge (2.44 Å) bonds per nm², for the two new faces together.", "The slab is bare and stoichiometric. A learned potential (PET-OMat) chose its cut and starting positions, from which r²SCAN relaxed it. A reconstruction may have been missed, and no other thickness was tried."], "values": {"surface_energy_J_per_m2": 1.49, "work_function_eV": 4.47, "tensile_surface_stress_averaged_over_directions_N_per_m": 0.4, "outer_atoms_move_out_from_slab_middle_A": {"Ni": -0.37}}, "structure": {"cell": {"a": 5.624}, "sites": [["Ni", "4a", 0, 0, 0], ["Ga", "4c", 0.25, 0.25, 0.25], ["Ge", "4d", 0.75, 0.75, 0.75]], "relaxed_in": "r²SCAN", "starting_structure": "a calculated one from the Open Quantum Materials Database", "slab": {"atoms": 36, "thickness_A": 16.9, "surface_cell": {"a": 5.62, "b": 5.62, "gamma": 90.0}}}, "ground_state": {"method": "r²SCAN", "program": "dft", "energy_above_hull_meV_per_atom": 30, "magnetic_order": "none"}, "notes_on_the_results": {"notes": ["Another cut of this face gives 1.57 J/m², as the mean of its two sides."]}, "run_times": {"this_property": ["The learned potential PET-OMat, first guess at the structure, which DFT may not use (3 atoms): 7 s on 4 vCPUs (Intel Xeon).", "The learned potential PET-OMat, screening and relaxations of candidate slabs, 3 runs (at most 112 atoms): from 25 s (1 face) to 1.8 min (7 faces) on 16 vCPUs (AMD EPYC), summing to 2.7 min.", "r²SCAN relaxation in a fixed cell, 3 runs (cell with vacuum): from 61 s (15 atoms, 100 k-points, 5 steps) to 86 s (36 atoms, 49 k-points, 4 steps) on 4 vCPUs, summing to 3.7 min.", "r²SCAN relaxation in a fixed cell, 2 runs (cell with vacuum, 4 steps): 44 s (18 atoms, 100 k-points) and 92 s (48 atoms, 40 k-points) on 16 vCPUs (Intel Xeon).", "r²SCAN single point, 7 runs: from 18 s (3 atoms, 3,920 k-points) to 2.2 min (36 atoms, 100 k-points, cell with vacuum) on 4 vCPUs, summing to 8.5 min.", "r²SCAN single point, 3 runs: from 37 s (6 atoms, 2,310 k-points) to 3.0 min (48 atoms, 70 k-points, cell with vacuum) on 16 vCPUs (Intel Xeon), summing to 4.2 min.", "Together these used 3.3 vCPU-hours.", "These runs were for 5 cuts of its faces together."]}}